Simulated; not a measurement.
{"formula": "TlBiTe2", "space_group": "R-3m", "property": "relaxed structure and ground state", "method": {"name": "B3LYP", "program": "dft", "in_general": "The crystal is relaxed with density functional theory in a plane-wave PAW code, using B3LYP, a hybrid functional that was fitted to molecules, with a fifth of exact exchange, with spin. DFT starts from a learned potential's guess (PET-MAD or PET-OMat) where that lies near the starting structure, and from the starting structure too where the guess goes far. A few collinear magnetic orders are tried wherever a moment survives, and the relaxation keeps the starting symmetry unless such an order lowers it. All this is at 0 K, for perfectly ordered crystals, without zero-point energy, spin–orbit coupling, a Hubbard U or long-range dispersion forces. Here r²SCAN relaxes each crystal first and searches its magnetic orders. B3LYP then relaxes it again on a coarser k-mesh, and its energy is corrected to the usual mesh by the change that r²SCAN shows between the two. In HSE06, where we tested it, that leaves an error of about 2 meV per atom in an insulator, and up to 20 in a metal. Where both functionals give a crystal no moments and a gap of over 0.15 eV, and r²SCAN shows that the coarser mesh displaces its structure, that is corrected in the same way.", "caveats": ["Spin–orbit coupling, which is left out, may narrow or close this gap. In our tests on 266 insulators with bismuth, pooled over methods from PBE and r²SCAN to hybrids and G₀W₀, it took 0.45 eV off the gap in the median, and up to 1.7."]}, "values": {"volume_Å3_per_atom": 38.43, "density_g_per_cm3": 7.22, "formation_energy_eV_per_atom": -0.343, "band_gap_eV": 1.29, "least_direct_gap_eV": 1.34, "magnetic_order": "none"}, "structure": {"cell": {"a": 4.65, "c": 24.632}, "sites": [["Tl", "3a", 0, 0, 0], ["Bi", "3b", 0, 0, 0.5], ["Te", "6c", 0, 0, 0.2383]], "relaxed_in": "B3LYP", "starting_structure": "a calculated one from the Materials Project", "before_relaxation": {"space_group": "R-3m", "cell": {"a": 4.553, "c": 23.891}, "sites": [["Tl", "3a", 0, 0, 0], ["Bi", "3b", 0, 0, 0.5], ["Te", "6c", 0, 0, 0.2407]]}}, "measured": ["Measured at an unlisted temperature: a = 4.527 Å and c = 23.118 Å (Hockings and White, Acta Crystallographica 14, 328, 1961; COD 2310403). The relaxed volume is 12.4% larger. Only the cell is compared, since that entry's coordinates are uncertain."], "notes_on_the_results": {"notes": ["Relaxed TlBiTe₂: space group R-3m, 4 atoms in the primitive cell, 38.43 Å³ per atom, 7.22 g/cm³", "Neighbours: Tl has 6 Te at 3.56 Å [TlTe₆ octahedron, angles 81 to 99°]. Bi has 6 Te at 3.21 Å [BiTe₆ octahedron]. Te has 3 Bi at 3.21 Å and 3 Tl at 3.56 Å.", "Formation energy: −0.343 eV per atom, from hcp Tl (space group P6_3/mmc), rhombohedral Bi (space group R-3m) and trigonal Te (space group P3_121).", "Magnetism: no moments.", "r²SCAN had relaxed the crystal to 35.68 Å³ per atom.", "Band gap (B3LYP): 1.29 eV, indirect, from a point near k = (0.12, 0, 1.15) to Γ. The least direct gap is 1.34 eV, at Γ. Spin–orbit coupling, which is left out, may narrow or close this gap. In our tests on 266 insulators with bismuth, pooled over methods from PBE and r²SCAN to hybrids and G₀W₀, it took 0.45 eV off the gap in the median, and up to 1.7. On this structure r²SCAN's gap is 0.79 eV, and its least direct gap is 0.83 eV. Here k is in the reciprocal axes of the conventional cell."]}, "run_times": {"this_calculation": ["r²SCAN single point, 3 runs (4 atoms): from 6 s (64 k-points) to 9 s (256 k-points) on 4 vCPUs (AMD EPYC), summing to 24 s.", "r²SCAN relaxation, 2 runs (4 atoms): 13 s (256 k-points, 3 steps) and 19 s (196 k-points, 6 steps) on 4 vCPUs (AMD EPYC).", "B3LYP relaxation (4 atoms, 64 k-points, 5 steps): 38 s on 16 vCPUs (AMD EPYC).", "r²SCAN single point with band energies, 4 runs (4 atoms, 196 k-points): from 5 s (bands at 11 k-points) to 15 s (bands at 99 k-points) on 4 vCPUs (AMD EPYC), summing to 31 s.", "B3LYP single point (4 atoms, 108 k-points): 21 s on 16 vCPUs (AMD EPYC).", "B3LYP single point with band energies (4 atoms, 108 k-points, bands at 2 k-points): 23 s on 16 vCPUs (AMD EPYC).", "Together these used 28 vCPU-minutes."]}}